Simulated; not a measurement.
{"formula": "RaNiCm2O5", "space_group": "Immm", "property": "refractive index and optical absorption", "method": {"name": "r²SCAN+U by independent particles, moved to HSE06's gap, without excitons, local fields, phonons or spin–orbit coupling", "program": "dft", "known_error": "We have no test on magnets, and in our tests on 54 other crystals with direct gaps over 1.2 eV, it missed the refractive index measured below the gap by 3% on average."}, "notes": ["In a magnet one shift for all transitions is crude, and those within an ion's own shell, which colour many such crystals, are missing. If p, d or f levels of Cm form a band edge, spin–orbit coupling mixes them, which can brighten a weak or forbidden transition, though not one that parity forbids, and can shrink the spread between polarisations. r²SCAN+U misplaces the f levels of Cm, so the transitions from or to them are unreliable.", "Spin–orbit coupling, which is left out, narrows the band gap by an estimated 0.24 eV, and may move the onsets by as much.", "The onsets share the error of HSE06's gap. We have no test on such magnets, and in our tests on four magnetic dioxides of actinides HSE06 missed the measured gap by 0.3 eV on average.", "The remaining notes are on the crystal's structure and ground state.", "Nearly all the compounds of Cm and Ra from which the hull is built are copies of like elements' compounds, so a missing competing phase is likelier than usual.", "In our tests on oxides, the gap in r²SCAN with a U missed measured ones by 0.5 eV on average, and was about as often too wide as too narrow.", "With spin–orbit coupling a gap in r²SCAN+U is usually too narrow, so it needn't be nearer the real one than the gap without.", "r²SCAN+U can choose the wrong magnetic order, or give one to a crystal that really has none."], "caution": "Some of these results are doubtful; see the notes after them.", "structure": {"cell": {"a": 3.859, "b": 5.953, "c": 11.654}, "sites": [["Ra", "2a", 0, 0, 0], ["Ni", "2c", 0.5, 0.5, 0], ["Cm", "4j", 0.5, 0, 0.2958], ["O", "2d", 0.5, 0, 0.5], ["O", "8l", 0, 0.2374, 0.3535]], "relaxed_in": "r²SCAN+U (U = 2.4 eV on Ni)", "starting_structure": "a guess, made by putting other elements into another crystal's structure, with its cell estimated from like compounds, by learned potentials and a fit to DFT's volumes"}, "values": {"refractive_index_at_long_wavelengths": 2.14, "electronic_permittivity": 4.56, "refractive_index_at_589_nm": 2.19, "refractive_index_at_589_nm_by_polarisation": {"along a": 2.19, "along b": 2.17, "along c": 2.21}, "birefringence_at_long_wavelengths": 0.038, "birefringence_at_589_nm": 0.041, "abbe_number": 30, "onset_of_direct_absorption_at_1_per_μm_eV": 4.14, "onset_above_band_gap_eV": 0.41, "onset_of_direct_absorption_at_10_per_μm_eV": 4.56, "direct_absorption_at_589_nm_per_μm": 0, "efficiency_of_an_ideal_solar_cell_0.5_μm_thick_by_direct_absorption_percent": 0.0}, "ground_state": {"method": "r²SCAN+U", "program": "dft", "energy_above_hull_meV_per_atom": 0, "magnetic_order": "antiferromagnetic"}, "notes_on_the_results": {"notes": ["Every transition is moved up by 1.14 eV, which makes the least direct gap 3.77 eV, as in HSE06. The band gap in HSE06 is 3.73 eV, and without phonons nothing is absorbed between the two.", "The transition across r²SCAN+U's least direct gap is forbidden or nearly so: its Kane energy 2|p|²/m is under 0.01 eV. No transition at that point up to 3.0 eV higher has a mean Kane energy of 1 eV.", "Direct absorption that is under 1 per μm, but can still matter in a thick piece, begins at the least direct gap of 3.77 eV.", "Some polarisation reaches 1 per μm at 4.08 eV, and at 4.24 eV all of them do, a spread of 0.16 eV. By axis, it is first reached at 4.16 eV along a, 4.08 eV along b and 4.22 eV along c.", "Up to 11 eV, the mean ε₂, smoothed by 0.1 eV, has peaks of 2.5 at 5.0 eV, 3.2 at 5.9 eV and 5.4 at 9.8 eV.", "The order of its spins splits polarisations that the given structure makes alike, so the spread of the onsets is unsure, and the birefringence may owe something to that order."]}, "run_times": {"this_property": ["HSE06 single point with band energies (18 atoms, 30 k-points, bands at 5 k-points, spin-polarised): 6.9 min on 32 vCPUs (Intel Xeon).", "r²SCAN+U single point with independent-particle optics, 2 runs (18 atoms, 162 k-points, spin-polarised): 61 s (1 k-point for the optics, 98 empty bands) and 19 min (125 empty bands, k·p interpolation between the k-points) on 16 vCPUs.", "Together these used 9.0 vCPU-hours."]}}